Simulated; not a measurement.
{"formula": "Ti7In3", "space_group": "C2/m", "property": "magnetic ground state among collinear orders", "method": {"name": "r²SCAN", "program": "dft", "known_error": "On metals with no moment on V to Ni or in an f shell in our tests, it told rightly whether a magnet has a net moment or is an antiferromagnet in 4 of 7, gave moments to 7 of 18 that have no magnetic order, and made weak magnets' moments several times too large. Its competing phases and elements may have used any of our builds. Put on one zero, their energies agreed within 0.13 meV per atom in nine of ten, but about one magnetic run in fifty ended in another state."}, "notes": ["The moments are spins alone, and a site's is that within a sphere whose radius is about 0.4 of its atom's shortest bond.", "A label such as Ti1 counts that element's sites, in the structure's order.", "r²SCAN can give a metal moments that are too large, or that the real one lacks, and can choose the wrong order."], "caution": "Some of these results are doubtful; see the notes after them.", "values": {"magnetic_order": "antiferromagnetic", "kind_of_order_is_decided_in_this_method": true, "net_moment_μB_per_formula_unit": 0.0, "site_moments_μB": {"Ti1": [0.97, -0.97], "Ti2": [0.73, -0.73], "Ti3": [0.86, -0.86], "Ti4": [0.43, -0.43]}, "list_of_orders": [{"order": "the ground state's order (spins opposed in none of the Ti3–Ti4 pairs at 2.82 Å, all of the Ti1–Ti4 pairs at 2.87 Å, none of the Ti2–Ti3 pairs at 2.95 Å, all of the Ti1–Ti3 pairs at 2.99 Å and half of the Ti3–Ti4 pairs at 2.99 Å)", "energy_meV_per_magnetic_atom": -38}, {"order": "spins opposed in none of the Ti3–Ti4 pairs at 2.82 Å, none of the Ti1–Ti4 pairs at 2.87 Å, none of the Ti2–Ti3 pairs at 2.95 Å, none of the Ti1–Ti3 pairs at 2.99 Å and half of the Ti3–Ti4 pairs at 2.99 Å", "energy_meV_per_magnetic_atom": -27}, {"order": "spins opposed in none of the Ti2–Ti3 pairs at 2.95 Å and all of the Ti1–Ti3 pairs at 2.99 Å (0.7 to 1.0 μB on only 5/7 of the Ti)", "energy_meV_per_magnetic_atom": -18.9}, {"order": "spins opposed in all of the Ti3–Ti4 pairs at 2.82 Å, half of the Ti1–Ti4 pairs at 2.87 Å, half of the Ti2–Ti3 pairs at 2.95 Å, half of the Ti1–Ti3 pairs at 2.99 Å and half of the Ti3–Ti4 pairs at 2.99 Å", "energy_meV_per_magnetic_atom": -6.7}, {"order": "parallel spins (0.7 to 1.0 μB on Ti)", "energy_meV_per_magnetic_atom": 0}]}, "structure": {"cell": {"a": 15.032, "b": 4.185, "c": 5.966, "beta": 99.29}, "sites": [["Ti", "2a", 0, 0, 0], ["Ti", "4i", 0.2023, 0, 0.587], ["Ti", "4i", 0.3994, 0, 0.214], ["Ti", "4i", 0.4105, 0, 0.7195], ["In", "2c", 0, 0, 0.5], ["In", "4i", 0.197, 0, 0.1023]], "relaxed_in": "r²SCAN", "starting_structure": "a calculated one from the Alexandria database"}, "ground_state": {"method": "r²SCAN", "program": "dft", "energy_above_hull_meV_per_atom": 30}, "notes_on_the_results": {"notes": ["By their coarse meshes of k-points, the list's energies can be several meV off.", "Spins are parallel out to 2.95 Å, and opposed in all of the Ti1–Ti3 pairs at 2.99 Å and in none of the Ti2–Ti3 pairs at 3.98 Å. That leaves out the Ti atoms with smaller moments.", "This is the lowest state found from 58 collinear starts. The list's distances and energies, per magnetic atom, are from rougher runs with fewer k-points, on one structure close to the final one. With the two compared states relaxed and with the full k-points, this state lies 23 meV per magnetic atom below parallel spins. The list leaves out further states, from −3.1 up. The atoms that count as magnetic here are 5/7 of the Ti."]}}